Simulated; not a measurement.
{"formula": "VS2", "space_group": "R-3m", "property": "Bader charges", "method": {"name": "r²SCAN+rVV10, with Bader's analysis of the density", "program": "our DFT code", "known_error": "In our tests on over 100 crystals, our DFT code's and VASP's mean charges of an element differed by 0.01 e in the median, and by about 0.3 e at most, in perchlorates, where our DFT code's match a calculation with all the electrons."}, "notes": ["A Bader charge is not an oxidation state: in a salt it's usually smaller, and in an alloy it also counts how the atoms share the space.", "Our own script averages the atoms' charges, and gives any maximum of the density on a bond between two like atoms of a non-metal or metalloid to those atoms.", "Electrons between the atoms, as in an electride, count as an atom's unless the density has a maximum there.", "The remaining notes are on the crystal's structure and ground state.", "r²SCAN+rVV10 can give a metal moments that are too large, or that the real one lacks, and can choose the wrong order."], "caution": "The crystal's structure or ground state is in some doubt; see the notes after the results.", "structure": {"cell": {"a": 3.252, "c": 35.063}, "sites": [["V", "6c", 0, 0, 0.082], ["S", "6c", 0, 0, 0.2107], ["S", "6c", 0, 0, 0.3748]], "relaxed_in": "r²SCAN+rVV10", "starting_structure": "a calculated one from the Open Quantum Materials Database"}, "values": {"mean_charges_e": {"V": 1.58, "S": -0.79}, "mean_basin_volumes_Å3": {"V": 8.6, "S": 22.5}}, "ground_state": {"method": "r²SCAN+rVV10", "program": "our DFT code", "energy_above_hull_meV_per_atom": 31, "magnetic_order": "ferromagnetic", "kind_of_order_is_decided_in_this_method": false}, "notes_on_the_results": {"notes": ["The remaining notes are on the crystal's structure and ground state.", "Another structure of this formula, one from the Materials Project in space group P6_3/mmc, lies 17 meV per atom below the crystal.", "The magnetic order is undecided, since the lowest states are too close to rank with confidence.", "The V ions lie on a symmetry axis and, by a rough count from the net moment, may have their d level partly filled, and no run started from a Jahn–Teller distortion that alternates from ion to ion. So r²SCAN+rVV10 could have missed a gap that needs such a distortion, or an order of the orbitals or charges.", "The ground state's bands, in r²SCAN+rVV10, touch or overlap only slightly, and that functional can close a real gap."]}, "run_times": {"this_property": ["Our DFT code, r²SCAN+rVV10 single point with Bader charges (6 atoms, 1,600 k-points, spin-polarised): 13 s on 16 vCPUs (AMD EPYC)."]}}